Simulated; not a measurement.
{"step": "H2O* + O* → 2 OH*", "face": "NiAl(100)", "about": "Part of a network of reactions for the thermal atomic layer deposition of NiAl on itself. The slab was cut from the crystal at rev-vdW-DF2's lattice (a = 2.881 Å), and is 8.6 Å thick, with its lowest 57% of atoms held and Al outermost. In rev-vdW-DF2 its surface energy is 26% above that of the lowest face that was tried, (110), at chemical potentials midway between those of the film's equilibria with its two neighbouring solids. In rev-vdW-DF2's tests of this slab with Cl, CO and an adatom, a finer k-mesh than the energies' moved an energy of adsorption by up to 0.02 eV (1.4%), a wider cell (where the site was the same) by 0.007 eV (0.4%), and more held layers by 0.03 eV (1.9%), where the percentages are of those energies' mean size.", "method": "Plane-wave PAW DFT in our DFT code. rev-vdW-DF2 made the structures and vibrations, from starts that learned potentials proposed, and r²SCAN+rVV10, optB88-vdW and RPBE are single points on those structures. optB88-vdW is close kin to rev-vdW-DF2, so their agreement shows little, and RPBE has no dispersion, so it binds large fragments too weakly. A star marks what is adsorbed. Each fragment is alone in its cell on a clean face, where a film that grows is crowded and rough. Energies are electronic, with no zero-point energy unless they say so. The slab is Al48Ni36, with its lowest 48 atoms held, in a cell of 1.00 nm² by 25 Å, with a dipole correction. Its k-mesh is 2×2 shifted for structures and 3×3 shifted for energies, which are extrapolated from a Gaussian smearing of 0.2 eV. Each energy had a search for lower electronic states. rev-vdW-DF2's also tested for a magnet, and the other methods have spin only where it found one. Wavenumbers are with the slab held still, so by the reduced mass the stretch of a bond to one of its atoms is too low, by up to about half where that atom is much the lighter. Reactants and products are each at their lowest found, and apart, from runs that aren't among those timed here. Atoms count as bonded within 1.22 times the sum of their covalent radii plus 0.1 Å, and hollows of different stacking aren't told apart.", "search": "The learned potential PET-MAD began 18 scans and 40 guesses with the bonds half made, and refined the lowest, which it also tried at 24 other places. Another learned potential climbed from 32 copies of the lowest tops. DFT tried 3 of the lowest paths, and a lower one may exist. Moves between sites and conformers are taken to be faster than the step. One calculator jumped between all these structures, which is the likely cause of any warning on its trajectory's energy.", "known_errors": ["Against 15 barriers of small molecules on Ru, Rh, Ir and NiAl, derived from measurements (three are those of functionals that match molecular beams, one of them RPBE), the mean absolute error was 0.41 eV (46% of the mean size) in rev-vdW-DF2, 0.50 (55%) in r²SCAN+rVV10, 0.35 (39%) in optB88-vdW and 0.16 (18%) in RPBE. On average rev-vdW-DF2 put the 7 from the gas 0.56 eV (77%) too low, the 5 splittings on the surface 0.29 eV (31%) too low and the 3 recombinations 0.28 eV (22%) too high. In rev-vdW-DF2, 29 differences between them of over 0.2 eV (0.87 on average) were 58% off, and 86% had the right sign. So rev-vdW-DF2 missed our pass mark (0.2 eV and 25%, with differences under 50% off and 85% right in sign). RPBE met it. Trends between faces are barely tested. No measured case had a halogen, a precursor or a large ligand, or was on Mo or a silicide.", "A random 162 steps were searched again on PET-MAD alone, about three times as hard and from another seed. In rev-vdW-DF2 its top was over 0.1 eV lower (about 14% of a typical barrier) in 24, and that much higher in 11. Only 10 of the lower ones were converged saddles that lead to the products, and those were at most 0.5 eV lower.", "As a test of the program alone, VASP made r²SCAN+rVV10 single points on the same structures for 1099 steps of smaller fragments without spin. Its barriers differed from our DFT code's by a mean 0.004 eV (0.6% of their mean size), and by at most 0.03."], "outcome": "On the lowest proposed path DFT found no saddle, and its start relaxed straight to the products. The top is no stationary point: DFT relaxed it with its reacting coordinates held where PET-MAD's path was highest, and with springs on any other bond within the adsorbate that was about to part.", "top_above_the_reactants_eV": {"rev-vdW-DF2": 0.05, "r²SCAN+rVV10": 0.03, "optB88-vdW": 0.04, "RPBE": 0.05, "range": "0.02 eV, of values near zero (0.02 eV without RPBE)"}, "reaction_energy_eV": {"rev-vdW-DF2": -1.1, "r²SCAN+rVV10": -1.22, "optB88-vdW": -1.1, "RPBE": -1.03, "range": "0.19 eV, 17% of their mean size (0.12 eV without RPBE)", "signs": "agree"}, "rates": {"about": "By transition-state theory, at kT/h over the highest in free energy of the top and the two sides, with no tunnelling, diffusion or count of equivalent paths. Where two fragments meet, a constant is per site, and is to be multiplied by both coverages. The adsorbate's atoms vibrate harmonically on a rigid slab, with imaginary modes and those under 50 cm⁻¹ raised to that, which understates the entropy of what is loosely bound.", "°C": [200, 300, 400], "forward": {"rev-vdW-DF2_zero_point_change_to_the_top_eV": -0.01, "rev-vdW-DF2_prefactor_over_the_top_at_300_°C_per_s": "6.5e+12", "log10_rate_constant_per_s": {"rev-vdW-DF2": [12.4, 12.5, 12.6], "r²SCAN+rVV10": [12.6, 12.6, 12.7], "optB88-vdW": [12.4, 12.5, 12.6], "RPBE": [12.4, 12.5, 12.5], "range": [0.2, 0.1, 0.2], "range_without_RPBE": [0.2, 0.1, 0.1]}}, "backward": {"rev-vdW-DF2_zero_point_change_to_the_top_eV": -0.02, "rev-vdW-DF2_prefactor_over_the_top_at_300_°C_per_s": "4.2e+13", "log10_rate_constant_per_s": {"rev-vdW-DF2": [1.5, 3.7, 5.2], "r²SCAN+rVV10": [0.4, 2.8, 4.4], "optB88-vdW": [1.6, 3.7, 5.2], "RPBE": [2.2, 4.3, 5.7], "range": [1.8, 1.5, 1.3], "range_without_RPBE": [1.2, 0.9, 0.8]}}}, "in_rev-vdW-DF2": {"apart": {"H2O*": "O to 1 Al", "O*": "O to 2 Al", "OH*": "O to 2 Al"}, "along_the_path": {"top": {"eV_against_the_top_on_the_structures_mesh": 0.0, "parting_O1–H3_Å": 0.98, "forming_H3–O4_Å": 3.81, "bonded": "O to 1 Al; O to 2 Al"}, "after": {"eV_against_the_top_on_the_structures_mesh": -0.99, "parting_O1–H3_Å": 1.77, "forming_H3–O4_Å": 1.0, "bonded": "O to 1 Al; O to 2 Al"}}, "at_the_top": {"bonds_to_the_slab_Å": {"O1–Al(s)": [1.99], "O4–Al(s)": [1.76, 1.76]}, "own_bonds_Å": {"O1–H2": 0.99, "O1–H3": 0.98}, "bader_charge_e": -1.78, "bader_charges_e": {"O1": -1.28, "H2": 0.57, "H3": 0.58, "O4": -1.65}, "work_function_eV": {"clean": 4.22, "with_it": 3.97}, "largest_move_of_a_slab_atom_Å": 0.21, "wavenumbers_cm-1": "248i 70 103 157 299 424 531 546 608 1501 3403 3588", "structure_Å": "O1 0.00 0.00 1.98; H2 -0.49 0.81 2.27; H3 0.91 0.07 2.32; O4 -0.50 -3.32 1.28; Al(s) -0.03 -0.14 -0.01; Al(s) -1.62 -2.62 0.10; Al(s) 0.60 -4.08 0.13"}}, "notes": ["Another path has a saddle in rev-vdW-DF2, at +0.30 eV from this top."], "run_times": ["a search for a fragment's poses with the learned potential PET-MAD (87 atoms): 198 s on 16 vCPUs (Intel Xeon).", "a search for a step's saddles with the learned potential PET-MAD (88 atoms): 900 s on 16 vCPUs (Intel Xeon).", "rev-vdW-DF2 search for a saddle and its ends in our DFT code, with the learned potential PET-MAD choosing the steps, 2 runs (88 atoms): 561 to 649 s each on 16 vCPUs (Intel Xeon).", "rev-vdW-DF2 relaxation of a slab in our DFT code (84 atoms): 53 s on 16 vCPUs (Intel Xeon).", "rev-vdW-DF2 single point on a slab in our DFT code, with a search for lower electronic states, 3 runs (84 to 88 atoms): 25 to 516 s each on 16 vCPUs (AMD EPYC, Intel Xeon).", "r²SCAN+rVV10 single point on a slab in our DFT code, with a search for lower electronic states, 2 runs (84 to 88 atoms): 214 to 262 s each on 16 vCPUs (Intel Xeon).", "optB88-vdW single point on a slab in our DFT code, with a search for lower electronic states, 2 runs (84 to 88 atoms): 37 to 88 s each on 16 vCPUs (AMD EPYC, Intel Xeon).", "RPBE single point on a slab in our DFT code, with a search for lower electronic states, 2 runs (84 to 88 atoms): 40 to 58 s each on 16 vCPUs (Intel Xeon).", "searches for saddles and their ends with a learned potential, and not DFT (88 atoms): 33 s on one shared H100.", "rev-vdW-DF2 force constants of an adsorbate by finite differences in our DFT code (88 atoms): 337 s on 16 vCPUs (Intel Xeon)."]}